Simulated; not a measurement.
{"formula": "Sr2MnSi2O7", "space_group": "P-42_1m", "property": "shifts of the vibrations at Γ with pressure", "method": {"name": "harmonic modes at Γ, from force constants by displacements in r²SCAN+U, in cells with 2% less and more volume, with the shape and atoms relaxed, in the same magnetic order", "program": "The DFT code, with our own scripts for the modes and their slopes", "known_error": "We haven't tested a magnet's slopes against measurement, but in 14 insulators without moments, half of 62 measured slopes, all under 10 cm⁻¹ per GPa, were met within 0.4."}, "notes": ["A Grüneisen parameter is −d ln ν/d ln V, and a slope is that times the frequency over the bulk modulus, both at zero pressure and 0 K.", "In our tests, two codes' Grüneisen parameters differed by up to 0.15 for lines above 170 cm⁻¹, and mostly by up to 0.4 for those from 90 to 150, and none under 90 was compared. For a line near 90 cm⁻¹ that pressure softens fast, they were −5.9 and −4.4.", "Polar modes are taken at their transverse frequencies.", "The remaining notes are on the crystal's structure and ground state.", "In our tests on oxides of divalent Mn or Ni, the gap in r²SCAN with a U was mostly too narrow, by up to 1.8 eV.", "r²SCAN+U can choose the wrong magnetic order, or give one to a crystal that really has none."], "values": {"highest_mode_slope_cm-1_per_GPa": 8.3, "highest_mode_gruneisen_parameter": 0.74, "least_gruneisen_parameter_of_modes_from_50_cm-1": 0.2, "modes": [{"frequency_cm-1": 72, "symmetry": "B1", "allowed_in": "Raman", "gruneisen_parameter": 0.6, "slope_cm-1_per_GPa": 0.5, "kinetic_energy_and_motion": "Sr 83%"}, {"frequency_cm-1": 77, "symmetry": "E", "allowed_in": "Raman and infrared", "gruneisen_parameter": 2.9, "slope_cm-1_per_GPa": 2.4, "kinetic_energy_and_motion": "Sr 51%, O 31%"}, {"frequency_cm-1": 92, "symmetry": "A2", "allowed_in": "neither Raman nor infrared", "gruneisen_parameter": 5.7, "slope_cm-1_per_GPa": 5.7, "kinetic_energy_and_motion": "Sr 69%, O 28%"}, {"frequency_cm-1": 102, "symmetry": "A1", "allowed_in": "Raman", "gruneisen_parameter": 3.3, "slope_cm-1_per_GPa": 3.7, "kinetic_energy_and_motion": "Sr 100%"}, {"frequency_cm-1": 109, "symmetry": "E", "allowed_in": "Raman and infrared", "gruneisen_parameter": 1.7, "slope_cm-1_per_GPa": 2.0, "kinetic_energy_and_motion": "Sr 62%, O 19%, Mn 16%"}, {"frequency_cm-1": 119, "symmetry": "B1", "allowed_in": "Raman", "gruneisen_parameter": 1.1, "slope_cm-1_per_GPa": 1.4, "kinetic_energy_and_motion": "Mn 47%, O 27%, Sr 16%"}, {"frequency_cm-1": 130, "symmetry": "E", "allowed_in": "Raman and infrared", "gruneisen_parameter": 2.6, "slope_cm-1_per_GPa": 3.7, "kinetic_energy_and_motion": "Sr 66%, O 22%"}, {"frequency_cm-1": 134, "symmetry": "E", "allowed_in": "Raman and infrared", "gruneisen_parameter": 0.6, "slope_cm-1_per_GPa": 0.8, "kinetic_energy_and_motion": "O 38%, Mn 36%"}, {"frequency_cm-1": 143, "symmetry": "B2", "allowed_in": "Raman and infrared", "gruneisen_parameter": 1.6, "slope_cm-1_per_GPa": 2.6, "kinetic_energy_and_motion": "Sr 63%, Mn 22%"}, {"frequency_cm-1": 145, "symmetry": "B1", "allowed_in": "Raman", "gruneisen_parameter": 1.4, "slope_cm-1_per_GPa": 2.2, "kinetic_energy_and_motion": "O 64%, Mn 28%"}, {"frequency_cm-1": 151, "symmetry": "A1", "allowed_in": "Raman", "gruneisen_parameter": 1.3, "slope_cm-1_per_GPa": 2.2, "kinetic_energy_and_motion": "Sr 83%"}, {"frequency_cm-1": 164, "symmetry": "E", "allowed_in": "Raman and infrared", "gruneisen_parameter": 0.6, "slope_cm-1_per_GPa": 1.2, "kinetic_energy_and_motion": "O 72%"}, {"frequency_cm-1": 168, "symmetry": "A2", "allowed_in": "neither Raman nor infrared", "gruneisen_parameter": 0.2, "slope_cm-1_per_GPa": 0.3, "kinetic_energy_and_motion": "O 53%, Sr 30%, Si 17%"}, {"frequency_cm-1": 170, "symmetry": "B2", "allowed_in": "Raman and infrared", "gruneisen_parameter": 0.81, "slope_cm-1_per_GPa": 1.5, "kinetic_energy_and_motion": "Mn 48%, Sr 36%"}, {"frequency_cm-1": 183, "symmetry": "E", "allowed_in": "Raman and infrared", "gruneisen_parameter": 1.4, "slope_cm-1_per_GPa": 2.8, "kinetic_energy_and_motion": "O 69%, Si 16%"}, {"frequency_cm-1": 191, "symmetry": "A1", "allowed_in": "Raman", "gruneisen_parameter": 1.54, "slope_cm-1_per_GPa": 3.2, "kinetic_energy_and_motion": "O 60%, Si 34%; shifts Si₂O₇ groups"}, {"frequency_cm-1": 198, "symmetry": "E", "allowed_in": "Raman and infrared", "gruneisen_parameter": 2.21, "slope_cm-1_per_GPa": 4.8, "kinetic_energy_and_motion": "Sr 52%, O 41%"}, {"frequency_cm-1": 225, "symmetry": "B2", "allowed_in": "Raman and infrared", "gruneisen_parameter": 1.96, "slope_cm-1_per_GPa": 4.8, "kinetic_energy_and_motion": "Sr 48%, O 31%"}, {"frequency_cm-1": 226, "symmetry": "A1", "allowed_in": "Raman", "gruneisen_parameter": 1.41, "slope_cm-1_per_GPa": 3.5, "kinetic_energy_and_motion": "O 82%; bends Si₂O₇ groups"}, {"frequency_cm-1": 241, "symmetry": "A2", "allowed_in": "neither Raman nor infrared", "gruneisen_parameter": 1.1, "slope_cm-1_per_GPa": 2.9, "kinetic_energy_and_motion": "O 100%; bends Si₂O₇ groups"}, {"frequency_cm-1": 243, "symmetry": "B2", "allowed_in": "Raman and infrared", "gruneisen_parameter": 1.14, "slope_cm-1_per_GPa": 3.1, "kinetic_energy_and_motion": "O 87%; bends Si₂O₇ groups"}, {"frequency_cm-1": 256, "symmetry": "B1", "allowed_in": "Raman", "gruneisen_parameter": 1.04, "slope_cm-1_per_GPa": 2.9, "kinetic_energy_and_motion": "O 98%; bends Si₂O₇ groups"}, {"frequency_cm-1": 268, "symmetry": "E", "allowed_in": "Raman and infrared", "gruneisen_parameter": 1.02, "slope_cm-1_per_GPa": 3.0, "kinetic_energy_and_motion": "Mn 53%, O 36%"}, {"frequency_cm-1": 304, "symmetry": "E", "allowed_in": "Raman and infrared", "gruneisen_parameter": 0.98, "slope_cm-1_per_GPa": 3.3, "kinetic_energy_and_motion": "O 81%, Si 15%; bends Si₂O₇ groups"}, {"frequency_cm-1": 304, "symmetry": "A1", "allowed_in": "Raman", "gruneisen_parameter": 0.9, "slope_cm-1_per_GPa": 3.0, "kinetic_energy_and_motion": "O 93%; bends Si₂O₇ groups"}, {"frequency_cm-1": 326, "symmetry": "E", "allowed_in": "Raman and infrared", "gruneisen_parameter": 0.57, "slope_cm-1_per_GPa": 2.0, "kinetic_energy_and_motion": "O 79%; bends Si₂O₇ groups"}, {"frequency_cm-1": 351, "symmetry": "B2", "allowed_in": "Raman and infrared", "gruneisen_parameter": 0.91, "slope_cm-1_per_GPa": 3.5, "kinetic_energy_and_motion": "O 80%, Si 16%; bends Si₂O₇ groups"}, {"frequency_cm-1": 413, "symmetry": "B1", "allowed_in": "Raman", "gruneisen_parameter": 0.97, "slope_cm-1_per_GPa": 4.4, "kinetic_energy_and_motion": "O 90%; bends Si₂O₇ groups"}, {"frequency_cm-1": 432, "symmetry": "E", "allowed_in": "Raman and infrared", "gruneisen_parameter": 1.11, "slope_cm-1_per_GPa": 5.3, "kinetic_energy_and_motion": "O 86%; bends Si₂O₇ groups"}, {"frequency_cm-1": 439, "symmetry": "A2", "allowed_in": "neither Raman nor infrared", "gruneisen_parameter": 0.38, "slope_cm-1_per_GPa": 1.8, "kinetic_energy_and_motion": "O 61%, Si 38%; bends Si₂O₇ groups"}, {"frequency_cm-1": 445, "symmetry": "B1", "allowed_in": "Raman", "gruneisen_parameter": 0.75, "slope_cm-1_per_GPa": 3.7, "kinetic_energy_and_motion": "O 58%, Si 35%; bends Si₂O₇ groups"}, {"frequency_cm-1": 457, "symmetry": "B2", "allowed_in": "Raman and infrared", "gruneisen_parameter": 0.78, "slope_cm-1_per_GPa": 3.9, "kinetic_energy_and_motion": "O 95%; bends Si₂O₇ groups"}, {"frequency_cm-1": 461, "symmetry": "A1", "allowed_in": "Raman", "gruneisen_parameter": 0.64, "slope_cm-1_per_GPa": 3.2, "kinetic_energy_and_motion": "O 98%; bends Si₂O₇ groups"}, {"frequency_cm-1": 463, "symmetry": "A2", "allowed_in": "neither Raman nor infrared", "gruneisen_parameter": 1.01, "slope_cm-1_per_GPa": 5.1, "kinetic_energy_and_motion": "O 99%; bends Si₂O₇ groups"}, {"frequency_cm-1": 471, "symmetry": "E", "allowed_in": "Raman and infrared", "gruneisen_parameter": 0.38, "slope_cm-1_per_GPa": 2.0, "kinetic_energy_and_motion": "O 60%, Si 36%; bends Si₂O₇ groups"}, {"frequency_cm-1": 526, "symmetry": "E", "allowed_in": "Raman and infrared", "gruneisen_parameter": 0.48, "slope_cm-1_per_GPa": 2.8, "kinetic_energy_and_motion": "O 75%, Si 20%; bends Si₂O₇ groups"}, {"frequency_cm-1": 563, "symmetry": "E", "allowed_in": "Raman and infrared", "gruneisen_parameter": 0.81, "slope_cm-1_per_GPa": 5.0, "kinetic_energy_and_motion": "O 78%, Si 16%; bends Si₂O₇ groups"}, {"frequency_cm-1": 582, "symmetry": "B2", "allowed_in": "Raman and infrared", "gruneisen_parameter": 0.6, "slope_cm-1_per_GPa": 3.9, "kinetic_energy_and_motion": "O 79%, Si 18%; bends Si₂O₇ groups"}, {"frequency_cm-1": 586, "symmetry": "A1", "allowed_in": "Raman", "gruneisen_parameter": 0.62, "slope_cm-1_per_GPa": 4.0, "kinetic_energy_and_motion": "O 73%, Si 27%; bends Si₂O₇ groups"}, {"frequency_cm-1": 645, "symmetry": "A1", "allowed_in": "Raman", "gruneisen_parameter": 0.49, "slope_cm-1_per_GPa": 3.5, "kinetic_energy_and_motion": "Si 53%, O 47%; stretches Si–O symmetrically"}, {"frequency_cm-1": 660, "symmetry": "B2", "allowed_in": "Raman and infrared", "gruneisen_parameter": 0.52, "slope_cm-1_per_GPa": 3.8, "kinetic_energy_and_motion": "Si 53%, O 47%; stretches Si–O symmetrically"}, {"frequency_cm-1": 831, "symmetry": "E", "allowed_in": "Raman and infrared", "gruneisen_parameter": 0.49, "slope_cm-1_per_GPa": 4.5, "kinetic_energy_and_motion": "O 87%; stretches Si–O"}, {"frequency_cm-1": 896, "symmetry": "B2", "allowed_in": "Raman and infrared", "gruneisen_parameter": 0.42, "slope_cm-1_per_GPa": 4.1, "kinetic_energy_and_motion": "O 76%, Si 23%; stretches Si–O symmetrically"}, {"frequency_cm-1": 898, "symmetry": "B1", "allowed_in": "Raman", "gruneisen_parameter": 0.5, "slope_cm-1_per_GPa": 4.9, "kinetic_energy_and_motion": "O 58%, Si 42%; stretches Si–O antisymmetrically"}, {"frequency_cm-1": 899, "symmetry": "A1", "allowed_in": "Raman", "gruneisen_parameter": 0.41, "slope_cm-1_per_GPa": 4.1, "kinetic_energy_and_motion": "O 79%, Si 21%; stretches Si–O symmetrically"}, {"frequency_cm-1": 904, "symmetry": "E", "allowed_in": "Raman and infrared", "gruneisen_parameter": 0.48, "slope_cm-1_per_GPa": 4.8, "kinetic_energy_and_motion": "O 56%, Si 44%; stretches Si–O antisymmetrically"}, {"frequency_cm-1": 971, "symmetry": "E", "allowed_in": "Raman and infrared", "gruneisen_parameter": 0.59, "slope_cm-1_per_GPa": 6.3, "kinetic_energy_and_motion": "O 65%, Si 35%; stretches Si–O antisymmetrically"}, {"frequency_cm-1": 974, "symmetry": "A2", "allowed_in": "neither Raman nor infrared", "gruneisen_parameter": 0.46, "slope_cm-1_per_GPa": 4.9, "kinetic_energy_and_motion": "O 59%, Si 41%; stretches Si–O antisymmetrically"}, {"frequency_cm-1": 995, "symmetry": "B2", "allowed_in": "Raman and infrared", "gruneisen_parameter": 0.49, "slope_cm-1_per_GPa": 5.4, "kinetic_energy_and_motion": "O 52%, Si 48%; stretches Si–O antisymmetrically"}, {"frequency_cm-1": 996, "symmetry": "A1", "allowed_in": "Raman", "gruneisen_parameter": 0.51, "slope_cm-1_per_GPa": 5.6, "kinetic_energy_and_motion": "O 54%, Si 46%; stretches Si–O antisymmetrically"}, {"frequency_cm-1": 1012, "symmetry": "E", "allowed_in": "Raman and infrared", "gruneisen_parameter": 0.74, "slope_cm-1_per_GPa": 8.3, "kinetic_energy_and_motion": "O 76%, Si 24%; stretches Si–O antisymmetrically"}], "bulk_modulus_GPa": 91, "percent_change_of_axes_for_1_percent_of_volume": {"a": 0.29, "c": 0.41}}, "structure": {"cell": {"a": 8.143, "c": 5.157}, "sites": [["Sr", "4e", 0.1665, 0.6665, 0.4938], ["Mn", "2a", 0, 0, 0], ["Si", "4e", 0.3633, 0.8633, 0.0616], ["O", "2c", 0, 0.5, 0.8336], ["O", "4e", 0.3601, 0.8601, 0.7511], ["O", "8f", 0.0784, 0.196, 0.7915]], "relaxed_in": "r²SCAN+U (U = 1.7 eV on Mn)", "starting_structure": "a measured one from the Crystallography Open Database"}, "ground_state": {"method": "r²SCAN+U", "program": "dft", "energy_above_hull_meV_per_atom": 0, "magnetic_order": "antiferromagnetic"}, "notes_on_the_results": {"notes": ["A separate calculation of its harmonic spectrum, by frozen waves, found no imaginary mode at its own wavevectors."]}, "run_times": {"this_property": ["r²SCAN+U relaxation in a fixed cell, 5 runs (24 atoms, 175 k-points, spin-polarised): from 31 s (1 step) to 74 s (6 steps) on 16 vCPUs (AMD EPYC), summing to 4.5 min.", "r²SCAN+U finite-difference Γ-point phonons with their ground state, 3 runs (24 atoms, 24 k-points, spin-polarised): 4.2 to 12 min each on 16 vCPUs, summing to 22 min.", "Together these used 7.0 vCPU-hours."]}}